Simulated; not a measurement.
{"formula": "Cu3Sn", "space_group": "Fm-3m", "property": "barrier to an atom's migration", "of": {"atom": "Cu", "mechanism": "vacancy", "path": "the easiest"}, "method": {"name": "a search for hops in the learned potential PET-MAD, which gave no path to be calculated in r²SCAN", "program": "UPET 0.3.1 and ASE 3.30", "known_error": "For vacancies in eight pure metals in our tests, plain r²SCAN missed measured barriers by 0.12 eV on average."}, "notes": ["Within one search, any second potential only recalculates the energies, with no atom moved, and its figures aren't given here.", "The values leave out spin–orbit coupling.", "The remaining notes are on the crystal's structure and ground state.", "r²SCAN puts grey tin, the reference for Sn, about 0.1 eV per atom too far below white tin, the metal (against the real difference in Mehl et al., arXiv:2010.07168). So a metal's formation energy can be about 0.1 eV too high for each Sn atom, as our fit to measured intermetallics also finds, with a wide scatter. That changes its energy above the hull only where elemental Sn is a competing phase."], "caution": "The crystal's structure or ground state is in some doubt; see the notes after the results.", "values": {"barrier_eV": null}, "structure": {"cell": {"a": 6.082}, "sites": [["Cu", "4a", 0, 0, 0], ["Cu", "8c", 0.25, 0.25, 0.25], ["Sn", "4b", 0.5, 0.5, 0.5]], "relaxed_in": "r²SCAN", "starting_structure": "a calculated one from the Materials Project"}, "ground_state": {"method": "r²SCAN", "program": "dft", "energy_above_hull_meV_per_atom": 89, "magnetic_order": "none"}, "notes_on_the_results": {"notes": ["No barrier is given, since the perfect crystal is unstable in the learned potential PET-MAD: relaxed from small random shifts, its atoms end up to 0.4 Å from their sites, and its energy falls by 20 meV per atom, which is too far for the search to follow hops between those sites. That rests on structures that the potential relaxed and DFT didn't.", "The remaining notes are on the crystal's structure and ground state.", "Another structure of this formula, one from the Materials Project in space group P6_3/mmc, lies 62 meV per atom below the crystal."]}, "run_times": {"this_property": ["The learned potential PET-MAD, relaxations and nudged elastic bands for a vacancy's hops, unfinished (63 atoms): 39 s on 16 vCPUs (AMD EPYC)."]}}